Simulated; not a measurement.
{"formula": "NiRhAl2", "space_group": "Pmma", "property": "relaxed structure and formation energy", "method": {"name": "r²SCAN", "program": "dft", "known_error": "On alloys and other crystals with few anions or none in our tests, it missed measured formation enthalpies by 0.05 eV per atom and volumes by 1.5% on average. Its competing phases and elements may have used any of our builds. Put on one zero, their energies agreed within 0.13 meV per atom in nine of ten, but about one magnetic run in fifty ended in another state."}, "notes": ["A learned potential took the relaxation's first steps, and DFT finished it. No distortion of lower symmetry was looked for, except any that an order of spins or orbitals brings, so the crystal may be unstable against one.", "The hull is built from a list of measured and predicted phases of these elements, in the same method. Most of those were relaxed by a learned potential and then loosely by DFT, which in a few left the potential's cell as it was.", "In our tests the cohesive energies of 22 transition metals missed by 0.4 eV per atom on average, and a compound carries its elements' errors in proportion.", "The states at the Fermi level are averaged over about 0.1 eV.", "A label such as Al1 counts that element's sites, in the structure's order.", "The formation energy is relative to ferromagnetic fcc Ni, fcc Rh and fcc Al."], "structure": {"cell": {"a": 4.154, "b": 2.909, "c": 8.309}, "sites": [["Ni", "2e", 0.25, 0, 0.126], ["Rh", "2e", 0.25, 0, 0.628], ["Al", "2f", 0.25, 0.5, 0.3687], ["Al", "2f", 0.25, 0.5, 0.8832]], "relaxed_in": "r²SCAN", "before_relaxation": {"source": "a calculated one from the Alexandria database", "space_group": "Pmma", "cell": {"a": 4.203, "b": 2.929, "c": 8.4}, "sites": [["Ni", "2e", 0.25, 0, 0.1266], ["Rh", "2e", 0.25, 0, 0.6281], ["Al", "2f", 0.25, 0.5, 0.3688], ["Al", "2f", 0.25, 0.5, 0.8838]]}}, "values": {"formation_energy_eV_per_atom": -0.894, "energy_above_hull_meV_per_atom": 27, "cohesive_energy_eV_per_atom": 5.21, "band_gap_eV": 0.0, "states_at_fermi_level_per_eV_per_atom": 0.42, "unenhanced_sommerfeld_coefficient_mJ_per_K2_per_mol_of_atoms": 0.99, "density_g_per_cm3": 7.13, "volume_Å3_per_atom": 12.55, "magnetic_order": "none", "dimensions_of_bonding": 3, "is_polar": false, "nearest_neighbours_Å": {"Ni–Al": 2.49, "Rh–Al": 2.54}, "neighbours": {"Ni": "8 Al (4 at 2.49 and 4 at 2.54 Å), 4 Ni (2 at 2.91 and 2 at 2.95 Å) and 2 Rh at 2.91 Å", "Rh": "8 Al (4 at 2.54, 2 at 2.57 and 2 at 2.60 Å), 4 Rh (2 at 2.91 and 2 at 2.97 Å) and 2 Ni at 2.91 Å", "Al1": "2 Ni at 2.49 Å, 6 Rh (4 at 2.54 and 2 at 2.60 Å) and 6 Al (2 at 2.91, 2 at 2.95 and 2 at 3.01 Å)", "Al2": "6 Ni (2 at 2.49 and 4 at 2.54 Å), 2 Rh at 2.57 Å and 6 Al (2 at 2.84, 2 at 2.91 and 2 at 2.95 Å)"}, "lowest_mixture_of_other_formulas": [{"formula": "NiAl", "space_group": "Pm-3m", "share_of_atoms": 0.5, "formation_energy_eV_per_atom": -0.676, "structure_is_from": "the Materials Project"}, {"formula": "RhAl", "space_group": "Pm-3m", "share_of_atoms": 0.5, "formation_energy_eV_per_atom": -1.167, "structure_is_from": "the Materials Project"}], "energy_above_that_mixture_meV_per_atom": 27}, "notes_on_the_results": {"notes": ["Another structure of this formula, one built by analogy with a form of CoNiAl₂, in space group P4/mmm, lies 3 meV per atom below the crystal, which counts as a tie, and has nearly the same volume.", "No lower state came from starting with parallel or opposed spins."]}, "run_times": {"relaxation_and_ground_state": ["The learned potential PET-OMat, first guess at the structure, which DFT may not use (8 atoms): 8 s on 4 vCPUs (AMD EPYC).", "r²SCAN single point, 10 runs: from 10 s (8 atoms, 288 k-points, light settings) to 37 s (16 atoms, 144 k-points, spin-polarised, light settings) on 4 vCPUs (Intel Xeon), summing to 3.2 min.", "r²SCAN single point, 3 runs (16 atoms, spin-polarised, light settings): from 19 s (192 k-points) to 24 s (144 k-points) on 16 vCPUs (Intel Xeon), summing to 63 s.", "r²SCAN relaxation, 2 runs (8 atoms): 12 s (378 k-points, 5 steps) and 17 s (864 k-points, 4 steps) on 16 vCPUs (Intel Xeon).", "r²SCAN single point with band energies (8 atoms, 420 k-points, bands at 350 k-points): 10 s on 16 vCPUs (Intel Xeon).", "Together these used 41 vCPU-minutes."]}}